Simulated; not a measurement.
{"property": "formation energy and charge levels of a defect in a 2D semiconductor or insulator", "host": "monolayer SnSe₂ (1T)", "formula": "SnSe2", "defect": "Cr on a site of Sn", "symbol": "Cr_Sn", "series": ["Atoms on a site of Sn, in monolayer SnSe₂, with what is put in changing", "Monolayers with Cr on the site of a cation, with the host changing"], "method": "Plane-wave PAW DFT in our DFT code, on a free-standing monolayer that repeats only in its plane, with no symmetry and no vibrations. r²SCAN+rVV10 made 82 rough relaxations in a cell of 36 sites at one k-point, from different sites, remade bonds, random moves and net spins, and from the lowest neutral shapes among 120 relaxations in a learned potential. The search had no starts from the learned potential PET-MAD. In 3,051 other cases its starts gave a neutral form over 0.1 eV (4% of a typical gap) below the other first starts' in 1.0%, and such a form of another defect in 2.4%. That test covered only neutral states. r²SCAN+rVV10 relaxed the lowest few at each charge in the main cell of 108 sites at Γ, and HSE06, which has no dispersion here, relaxed the lowest few of those, and each charge's shape at the next. r²SCAN+rVV10 also tried HSE06's lowest. rev-vdW-DF2 relaxed only r²SCAN+rVV10's lowest, or failing that HSE06's. Each of these three functionals has its own lattice, which is held. Forces were brought under 0.025 eV/Å. The charges from −2 to +2 were tried. The screened hybrid is a single point on HSE06's structure. It is r²SCAN with a share of exact exchange that follows the sheet's calculated screening, from 10% at short range to 100% at long range. Spin–orbit coupling is only in the values that name it, which are single points with any moment along the normal. Each listed charge's lowest state in the main cell was tested by our DFT code's search for lower electronic states. A charged cell is corrected to a lone defect by our own form of the dielectric-slab correction (after Komsa and others, Phys. Rev. X 4, 031044), with r²SCAN+rVV10's static polarisabilities and the far atoms' potentials.", "lab_check_and_known_error": "This kind missed its lab check for levels, sites and ionisation energies, and passed it for the type of doping. The levels were measured by tunnelling in Mo and W dichalcogenides on substrates, while these sheets are free, and are themselves uncertain by 0.1 to 0.35 eV. With spin–orbit shifts added, HSE06's one-electron levels missed 21 measured depths by 0.30 eV on average (14% of the gap, against a mark of 10%), mostly by being shallower, and ordered 87% of clearly different pairs rightly. Its charge transition levels missed 12 by 0.29 eV (15%), the screened hybrid's by 0.27 (14%), and both ordered only 55% rightly. HSE06 had the measured type of doping in 24 of 26 cases, and the site, shape or spin in 10 of 14, some of them measured on thicker crystals, and two hosts' ionisation energies missed by 3% on average. Before doubtful measurements were set aside those were 25 of 29, 10 of 15 and, for three hosts, 6%. No formation energy was checked against a measurement. In r²SCAN+rVV10, and mostly in Mo and W dichalcogenides, a cell about twice as large moved formation energies and levels by 0.02 eV on average (under 1% of the mean energy or gap), though a shallow carrier's can move by 0.2. In that functional VASP repeated 49 formation energies to 0.02 eV on average (0.7% of their mean size), and 99 levels to under 0.01 eV (0.3% of the gap). In 59 cases from across this kind, a search with three times the starts found an HSE06 state that was over 0.1 eV lower (4% of a typical gap) at 10 of 195 charges, by up to 0.85 eV, though at none in a Mo or W dichalcogenide.", "definitions": "A defect counts as named while its guests stay near their sites and no other atom leaves its own by most of a bond. Other defects of the same atoms, such as swaps, weren't searched in full. Charge transition levels are thermodynamic, between the lowest shapes and spins found at each charge, and include the weakly screened energy of charging a sheet in vacuum. Of the band gaps, only the screened hybrid's and G₀W₀'s have that energy too, so a level just beyond another method's edge (a negative depth) can be inside a free sheet's gap. The screened hybrid's depths can be a few tenths of an eV too large, as its gap is mostly wider than G₀W₀'s and lacks spin–orbit coupling. A substrate or a dielectric would narrow the gap, and make donors and acceptors shallower. A carrier spreads over the cell if its mean weight on the outer half of the atoms is over 60% of that on all. A charge that is only such a carrier isn't counted, and a method that doesn't hold a charge has no value for its levels. A defect that is positive at mid-gap acts as a donor, and one that is negative as an acceptor, while a neutral one may still be a deep trap. There two charges are given where a level lies within 0.1 eV, and a neutral defect's spread carrier counts as given up. The screening length is 2π times the in-plane polarisability. One-electron levels are Kohn–Sham eigenvalues above that method's valence band, aligned by the far atoms with no charge correction. They're among the ten bands on either side of the last filled one, less those that spread over the cell. Without spin or spin–orbit coupling each holds two electrons. HSE06's solid reservoirs have r²SCAN+rVV10's cells, which are scaled to its own minimum unless they hold layers, chains or molecules. In a limit that is rich in one of the host's elements, the monolayer sets the other's, and no further compound is considered. A method in which the monolayer is unstable against its elements has no such limits. Heights count from the bent sheet, and nearest atoms are in Å from the defect's middle, with z along the normal. Moments are Hirshfeld's. A small v is a vacancy.", "notes": ["The functionals differ over magnetic metals, and HSE06 suits them least, so formation energies from metallic Cr are less sure, though the levels don't rest on that. In HSE06, r²SCAN+rVV10 and rev-vdW-DF2 that metal has 3.2, 2.4 and 0.7 μB, and a cohesion of 2.8, 3.7 and 4.3 eV an atom.", "Cr_Sn(+2) has opposed moments in HSE06, which favours them, so it may be a broken-symmetry stand-in for the true spin state. Its largest moment is 3.1 μB there, and 2.9 in r²SCAN+rVV10.", "Cr_Sn(0) has another spin within 0.05 eV in HSE06, so its spin is undecided.", "Cr_Sn(0) has opposed moments in HSE06, which favours them, so it may be a broken-symmetry stand-in for the true spin state. Its largest moment is 3.1 μB there, and 3.0 in r²SCAN+rVV10.", "At the charge -2, HSE06 didn't hold a further electron at the defect."], "host_values": {"lattice_constants_Å": {"HSE06": [3.823], "r²SCAN+rVV10": [3.815], "rev-vdW-DF2": [3.848]}, "bonds_in_HSE06_Å": {"Sn–Se": [2.7]}, "band_gap_eV": {"HSE06": 1.52, "screened hybrid": 2.36, "r²SCAN+rVV10": 1.1, "rev-vdW-DF2": 0.71, "r²SCAN+rVV10 with spin–orbit coupling": 1.08, "G₀W₀ from r²SCAN, on HSE06's structure": 2.19}, "valence_band_from_the_vacuum_eV": {"HSE06": -6.58, "screened hybrid": -7.05, "r²SCAN+rVV10": -6.34, "rev-vdW-DF2": -6.17, "r²SCAN+rVV10 with spin–orbit coupling": -6.29}, "static_screening_length_in_r²SCAN+rVV10_Å": 57.8, "carriers_trapped_by_the_perfect_sheet": {"about": "In the same cells and methods, the sheet with no defect was searched for a pair of holes or of electrons that traps itself, from joined atoms and broken bonds, and in HSE06 for a single carrier, from a few distortions. A positive depth means that they are lower trapped than in the band, and a negative one that the state is metastable. No barrier to trapping was calculated, and none of this was checked against a measurement.", "states": [{"carriers": "two holes", "structure_in_HSE06": "Of the host's atoms, these have drawn together: Se–Se from 3.82 to 2.39 Å. Of the host's atoms, these have drawn apart: Se–Sn from 2.70 to 3.85 Å (×2). The sheet bends by 0.2 Å across the cell.", "transition": "(+2/0)", "above_the_valence_band_eV": {"HSE06": -0.08, "screened hybrid": 0.24, "r²SCAN+rVV10": -0.44}}]}, "formation_energy_eV_per_formula_unit": {"HSE06": -1.22, "r²SCAN+rVV10": -1.11, "rev-vdW-DF2": -0.81}}, "formation_energy_when_neutral_eV": {"caution": "Some of these results are doubtful; see the notes after them.", "from bcc Cr and α-Sn": {"HSE06": -0.13, "r²SCAN+rVV10": -0.12, "rev-vdW-DF2": 0.19}, "on the two limits": "They are lower bounds, since a guest's own compounds with the host's elements may form first, which can raise them by several eV.", "Sn-rich, with Cr from bcc Cr": {"HSE06": -0.13, "r²SCAN+rVV10": -0.12, "rev-vdW-DF2": 0.19}, "Se-rich, with Cr from bcc Cr": {"HSE06": -1.35, "r²SCAN+rVV10": -1.23, "rev-vdW-DF2": -0.62}, "notes_on_the_results": {"caution": ["In rev-vdW-DF2 a carrier spreads over the cell, unlike in HSE06."]}}, "charge_with_the_Fermi_level_at_mid_gap": {"HSE06": "+1 or -1", "screened hybrid": "-1", "r²SCAN+rVV10": "-1", "rev-vdW-DF2": "+1 or -1"}, "charges_stable_within_the_gap": {"HSE06": [1, -1], "screened hybrid": [1, -1]}, "charge_transition_levels": [{"transition": "(+2/+1)", "caution": "Some of these results are doubtful; see the notes after them.", "from_the_vacuum_eV": {"HSE06": -7.2, "screened hybrid": -7.29, "r²SCAN+rVV10": -7.17, "rev-vdW-DF2": -6.96, "r²SCAN+rVV10 with spin–orbit coupling": -7.15}, "above_the_valence_band_eV": {"HSE06": -0.62, "screened hybrid": -0.24, "r²SCAN+rVV10": -0.83, "rev-vdW-DF2": -0.78, "r²SCAN+rVV10 with spin–orbit coupling": -0.86}, "below_the_conduction_band_eV": {"HSE06": 2.14, "screened hybrid": 2.6, "r²SCAN+rVV10": 1.93, "rev-vdW-DF2": 1.5, "r²SCAN+rVV10 with spin–orbit coupling": 1.93}, "notes_on_the_results": {"caution": ["In HSE06 and the screened hybrid the perfect sheet's own level for trapped holes is deeper than this one or within 0.2 eV of it, so in this step the defect holds them little better, if at all. At the charge +2 the carrier is lower when spread over the cell in r²SCAN+rVV10, where a higher state that holds it is counted."]}}, {"transition": "(+1/0)", "caution": "Some of these results are doubtful; see the notes after them.", "from_the_vacuum_eV": {"HSE06": -5.59, "screened hybrid": -5.78, "r²SCAN+rVV10": -5.99, "rev-vdW-DF2": -5.92, "r²SCAN+rVV10 with spin–orbit coupling": -6.0}, "above_the_valence_band_eV": {"HSE06": 0.99, "screened hybrid": 1.26, "r²SCAN+rVV10": 0.35, "rev-vdW-DF2": 0.25, "r²SCAN+rVV10 with spin–orbit coupling": 0.3}, "below_the_conduction_band_eV": {"HSE06": 0.53, "screened hybrid": 1.1, "r²SCAN+rVV10": 0.76, "rev-vdW-DF2": 0.46, "r²SCAN+rVV10 with spin–orbit coupling": 0.78}, "notes_on_the_results": {"caution": ["In rev-vdW-DF2 a carrier spreads over the cell, unlike in HSE06. In HSE06 the charge 0 is never the lowest (negative U)."]}}, {"transition": "(0/-1)", "caution": "Some of these results are doubtful; see the notes after them.", "from_the_vacuum_eV": {"HSE06": -6.14, "screened hybrid": -6.22, "r²SCAN+rVV10": -5.97, "rev-vdW-DF2": -5.82, "r²SCAN+rVV10 with spin–orbit coupling": -5.94}, "above_the_valence_band_eV": {"HSE06": 0.44, "screened hybrid": 0.83, "r²SCAN+rVV10": 0.37, "rev-vdW-DF2": 0.35, "r²SCAN+rVV10 with spin–orbit coupling": 0.35}, "below_the_conduction_band_eV": {"HSE06": 1.09, "screened hybrid": 1.53, "r²SCAN+rVV10": 0.74, "rev-vdW-DF2": 0.36, "r²SCAN+rVV10 with spin–orbit coupling": 0.73}, "notes_on_the_results": {"caution": ["In rev-vdW-DF2 a carrier spreads over the cell, unlike in HSE06. In HSE06 the charge 0 is never the lowest (negative U)."]}}, {"transition": "(+1/-1)", "from_the_vacuum_eV": {"HSE06": -5.87, "screened hybrid": -6.0, "r²SCAN+rVV10": -5.98, "rev-vdW-DF2": -5.87, "r²SCAN+rVV10 with spin–orbit coupling": -5.97}, "above_the_valence_band_eV": {"HSE06": 0.71, "screened hybrid": 1.05, "r²SCAN+rVV10": 0.36, "rev-vdW-DF2": 0.3, "r²SCAN+rVV10 with spin–orbit coupling": 0.32}, "below_the_conduction_band_eV": {"HSE06": 0.81, "screened hybrid": 1.32, "r²SCAN+rVV10": 0.75, "rev-vdW-DF2": 0.41, "r²SCAN+rVV10 with spin–orbit coupling": 0.75}}], "agreement_of_the_methods": "HSE06, r²SCAN+rVV10 and rev-vdW-DF2 disagree on the sign of the formation energy from the elements, and span 0.32 eV, or 168% of the largest. HSE06, screened hybrid, r²SCAN+rVV10 and rev-vdW-DF2 agree on its charge at mid-gap, though a level lies close to there. From the vacuum, the 4 functionals' (+2/+1) levels span 0.33 eV, or 22% of HSE06's gap. From the vacuum, the 4 functionals' (+1/0) levels span 0.40 eV, or 26% of HSE06's gap. From the vacuum, the 4 functionals' (0/-1) levels span 0.40 eV, or 26% of HSE06's gap. From the vacuum, the 4 functionals' (+1/-1) levels span 0.13 eV, or 9% of HSE06's gap.", "states": [{"charge": 2, "method": "HSE06", "net_spin_μB": 2, "structure": "One Se lies 0.68 Å outwards and 1.36 Å sideways from a site of Se, with 1 Se at 2.28 Å and 1 Cr at 2.51 Å. From it, that site's other neighbours are 2 Sn at 3.71 and 4.47 Å. One Cr lies 0.17 Å along the normal and 0.11 Å sideways from a site of Sn, with 6 Se at 2.51, 2.54 (×2), 2.56 (×2) and 2.58 Å. Those two sites are 2.71 Å apart. Of the host's atoms, these have drawn apart: Se–Sn from 2.70 to 3.46 Å. The sheet bends by 0.2 Å across the cell.", "largest_moments_μB": ["Cr 3.08", "Se -0.54", "Se -0.15", "Se -0.09", "Se -0.08", "Se -0.07", "Se -0.05"], "Bader_charges_e": ["Se -0.11", "Cr +1.24"], "one_electron_levels_in_the_gap_eV": {"HSE06": ["0.72: up, empty, 87% on Se, 10% on Sn"], "r²SCAN+rVV10 with spin–orbit coupling": ["0.23: empty"]}, "charge_correction_eV": 2.19, "nearest_atoms": ["Se 0.54 -0.05 -2.25", "Cr -0.25 1.18 -0.21", "Se 1.52 1.98 -1.90", "Se -1.97 0.02 1.25", "Se 1.49 0.08 1.34", "Se -0.28 3.13 1.42", "Se -2.12 2.19 -1.63", "Sn -2.42 -2.32 0.22", "Sn 1.82 -2.34 0.37", "Se 3.48 -1.24 -1.49", "Se -2.15 -4.34 -1.46", "Se 1.62 -4.31 -1.40", "Sn -2.21 4.38 -0.06", "Se -4.08 -1.20 -1.59", "Sn -4.08 1.10 -0.15", "Sn 3.60 1.01 -0.02", "Se -0.31 -3.29 1.64", "Sn 1.58 4.62 0.33"], "next_states_found": [{"higher_by_eV": {"HSE06": 0.13}, "net_spin_μB": 2, "structure": "One Se lies 0.66 Å outwards and 1.28 Å sideways from a site of Se, with 2 Se at 2.34 and 2.77 Å and 1 Cr at 2.59 Å. From it, that site's other neighbours are 2 Sn at 3.59 and 4.41 Å. One Cr lies 0.11 Å along the normal and 0.13 Å sideways from a site of Sn, with 6 Se at 2.54 (×2), 2.56 (×3) and 2.59 Å. Those two sites are 2.70 Å apart. Of the host's atoms, these have drawn apart: Se–Sn from 2.70 to 3.94 Å. The sheet bends by 0.2 Å across the cell. Its moments are opposed (a broken-symmetry state), so this isn't a true gap between multiplets."}, {"higher_by_eV": {"HSE06": 2.64}, "net_spin_μB": 0, "structure": "One Cr lies 0.63 Å along the normal from a site of Sn, with 6 Se at 2.15, 2.18, 2.41, 2.60 and 2.67 (×2) Å. Around a taken site of Sn, Se–Se has closed from 3.82 to 3.21 Å, Se–Se has closed from 3.82 to 3.22 Å and Se–Se has closed from 3.82 to 3.25 Å. Of the host's atoms, these have drawn apart: Se–Sn from 2.70 to 3.37 Å and Se–Sn from 2.70 to 3.38 Å. The sheet bends by 0.2 Å across the cell."}]}, {"charge": 1, "method": "HSE06", "net_spin_μB": 3, "structure": "One Cr lies on a site of Sn, with 6 Se at 2.54 (×4), 2.57 and 2.61 Å. Of the host's atoms, these have drawn together: Se–Se from 3.82 to 2.34 Å. Of the host's atoms, these have drawn apart: Se–Sn from 2.70 to 3.80 Å (×2).", "largest_moments_μB": ["Cr 3.10", "Se -0.06"], "Bader_charges_e": ["Cr +1.25"], "one_electron_levels_in_the_gap_eV": {"HSE06": [], "r²SCAN+rVV10 with spin–orbit coupling": []}, "charge_correction_eV": 0.54, "nearest_atoms": ["Cr 0.00 0.00 0.03", "Se 1.68 0.38 -1.83", "Se 0.52 -1.65 -1.83", "Se 0.07 2.05 1.52", "Se -1.74 -1.09 1.52", "Se -1.83 1.06 -1.43", "Se 1.89 -1.09 1.45", "Sn -3.76 0.00 0.07", "Sn -1.88 3.26 0.07", "Sn 2.06 -3.27 -0.07", "Sn 3.87 -0.15 -0.07", "Sn 1.90 3.50 0.32", "Sn -2.08 -3.40 0.32"], "next_states_found": [{"higher_by_eV": {"HSE06": 1.1}, "net_spin_μB": 1, "structure": "One Cr lies on a site of Sn, with 6 Se at 2.57 Å. Its moments are opposed (a broken-symmetry state), so this isn't a true gap between multiplets."}, {"higher_by_eV": {"HSE06": 1.1}, "net_spin_μB": 1, "structure": "One Cr lies on a site of Sn, with 6 Se at 2.50 (×2), 2.57 (×3) and 2.59 Å. Its moments are opposed (a broken-symmetry state), so this isn't a true gap between multiplets."}]}, {"charge": 0, "method": "HSE06", "net_spin_μB": 2, "structure": "One Cr lies on a site of Sn, with 6 Se at 2.55, 2.57 (×3) and 2.59 (×2) Å.", "largest_moments_μB": ["Cr 3.11", "Se -0.25", "Se -0.21", "Se -0.09", "Se -0.09", "Se -0.08", "Se -0.08"], "Bader_charges_e": ["Cr +1.26"], "one_electron_levels_in_the_gap_eV": {"HSE06": ["0.33: up, empty, 90% on Se, 8% on Sn"], "r²SCAN+rVV10 with spin–orbit coupling": ["0.10: empty"]}, "nearest_atoms": ["Cr 0.00 0.00 0.01", "Se -1.81 1.07 -1.44", "Se -0.02 2.11 1.47", "Se -0.01 -2.09 -1.50", "Se 1.82 -1.04 1.51", "Se 1.78 1.05 -1.55", "Se -1.79 -1.02 1.57", "Sn -1.88 -3.23 0.03", "Sn 3.74 0.01 -0.03", "Sn 1.88 -3.25 0.00", "Sn 1.85 3.29 -0.11", "Sn -3.78 0.04 0.15", "Sn -1.93 3.35 0.03"], "next_states_found": [{"higher_by_eV": {"HSE06": 0.04}, "net_spin_μB": 4, "structure": "One Cr lies on a site of Sn, with 6 Se at 2.58 (×5) and 2.59 Å."}, {"higher_by_eV": {"HSE06": 0.18}, "net_spin_μB": 2, "structure": "One Cr lies on a site of Sn, with 6 Se at 2.54 (×4), 2.56 and 2.59 Å. Of the host's atoms, these have drawn together: Se–Se from 3.82 to 2.34 Å. Of the host's atoms, these have drawn apart: Se–Sn from 2.70 to 3.78 Å (×2). Its moments are opposed (a broken-symmetry state), so this isn't a true gap between multiplets."}]}, {"charge": -1, "method": "HSE06", "net_spin_μB": 3, "structure": "One Cr lies on a site of Sn, with 6 Se at 2.59 Å.", "largest_moments_μB": ["Cr 3.12", "Se -0.05", "Se -0.05", "Se -0.05", "Se -0.05", "Se -0.05", "Se -0.05"], "Bader_charges_e": ["Cr +1.28"], "one_electron_levels_in_the_gap_eV": {"HSE06": [], "r²SCAN+rVV10 with spin–orbit coupling": ["0.09: filled"]}, "charge_correction_eV": 0.56, "nearest_atoms": ["Cr 0.00 0.00 0.00", "Se 1.82 1.05 -1.51", "Se 1.82 -1.05 1.51", "Se 0.00 2.10 1.51", "Se -1.82 -1.05 1.51", "Se 0.00 -2.10 -1.51", "Se -1.82 1.05 -1.51", "Sn -1.87 3.25 0.00", "Sn -1.88 -3.25 -0.01", "Sn -3.75 0.00 0.00", "Sn 1.88 -3.25 0.00", "Sn 3.75 0.00 0.00", "Sn 1.87 3.25 0.00"]}], "lowest_neutral_shapes_of_the_search": [{"method": "r²SCAN+rVV10, roughly, in the small cell", "above_the_lowest_eV": 0.0, "net_spin_μB": 2, "structure": "One Cr lies on a site of Sn, with 6 Se at 2.55 (×2) and 2.58 (×4) Å."}, {"method": "r²SCAN+rVV10, roughly, in the small cell", "above_the_lowest_eV": 1.61, "net_spin_μB": 0, "structure": "One Cr lies 0.40 Å along the normal and 0.15 Å sideways from a site of Sn, with 6 Se at 2.26, 2.39, 2.41, 2.51, 2.60 and 2.81 Å. Around a taken site of Sn, Se–Se has closed from 3.82 to 3.28 Å."}], "run_times": ["r²SCAN+rVV10 single point in our DFT code (36 atoms): 18 s on 4 vCPUs (AMD EPYC).", "r²SCAN+rVV10 rough relaxations of the search, up to eight in turn, in our DFT code, 20 runs (36 atoms): 59 to 1,245 s each on 4 vCPUs (AMD EPYC 9755).", "relaxations with a learned potential, and not DFT (36 atoms): 2 s on one shared H100.", "r²SCAN+rVV10 single point in our DFT code, 6 runs (108 atoms): 45 to 297 s each on 16 vCPUs (AMD EPYC, AMD EPYC 9755).", "r²SCAN+rVV10 relaxation in our DFT code, 17 runs (108 atoms): 321 to 923 s each on 16 vCPUs (AMD EPYC 9755).", "HSE06 single point in our DFT code (108 atoms): 14 s on one H200.", "HSE06 relaxation in our DFT code, 16 runs (108 atoms): 19 to 61 s each on one H100.", "HSE06 search for a lower electronic state in our DFT code, 4 runs (108 atoms): 46 to 60 s each on one H100.", "r²SCAN+rVV10 search for a lower electronic state in our DFT code, 4 runs (108 atoms): 502 to 640 s each on 16 vCPUs (AMD EPYC 9755).", "screened hybrid single point in our DFT code (108 atoms): 36 s on one H200.", "screened hybrid single point with a search for a lower electronic state in our DFT code, 4 runs (108 atoms): 111 to 135 s each on one H100.", "rev-vdW-DF2 single point in our DFT code (108 atoms): 47 s on 16 vCPUs (AMD EPYC).", "rev-vdW-DF2 relaxation with a search for a lower electronic state in our DFT code, 4 runs (108 atoms): 373 to 503 s each on 16 vCPUs (AMD EPYC 9755, Intel Xeon 6975P-C).", "r²SCAN+rVV10 spin–orbit single point in our DFT code (108 atoms): 14 s on one H200.", "r²SCAN+rVV10 spin–orbit single point with a search for a lower electronic state in our DFT code, 4 runs (108 atoms): 38 to 61 s each on one H100."]}